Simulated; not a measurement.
{"material": "amorphous SiO₂/largely crystalline HfO₂ with an oxide layer of 50% Nd and 50% P", "family": "dipole layers between amorphous silica and largely crystalline hafnia", "design": {"dopant": "Nd", "codopant": "P", "share": 50}, "added_cations_1e14_per_cm2": {"Nd": 3.63, "P": 3.63}, "method": "Learned potentials made this structure. NEP89 quenched the two films, and PET-MAD relaxed them, and then, with every mass set to 25 u, melted the middle of the stack at 5000 K, held it at 3200 K for 4.5 ps, cooled it to 1400 K in 9 ps and then to 100 K, and relaxed it. r²SCAN in our DFT code at 500 eV (PAW, Γ point, dipole correction) then relaxed it for up to 12 steps, towards 0.12 eV/Å. Atoms tagged 0 stayed where the potentials put them, and those tagged 2 moved as one body. The undoped stacks' and crystalline oxides' values were calculated beforehand in our DFT code, with the same PAW files. A threshold shift is the vacuum step of a blank, which is the same stack with a layer of HfO₂, less this stack's. The learned potential is poor for open 4f shells, so it melted La in place of Nd, and only the DFT relaxation tells the two apart. There Nd is trivalent, with its 4f electrons held in the core, so their levels are left out of the gap. In trials with P alone, no chain of bonds joined the silica to the hafnia in 3 of 16 cells. The shift of such a cell is that of two separate faces with the oxide between them, and not of a bonded gate stack.", "check_against_measurements": "This method missed its check: for six elements, differences between mean shifts were 0.32 V off, where 0.25 was allowed and predicting no change gives 0.44. That supports a large change's direction, and not its size. The other quantities are unchecked. No measured shift was compared for Nd. No measured shift was compared for P.", "limits": "There is no silicon channel, gate metal or fixed charge, and the layer was put at the interface by hand. The potentials have no explicit long-range electrostatics. PET-MAD's energies favour large dipoles more than r²SCAN's do, so it probably exaggerates differences between layers. The slab's free faces can set its gap. The melt's height is fixed by an assumed volume for each oxide, which the added thickness mostly repeats.", "note": "This is one small glass. Its step scatters from glass to glass by 0.6 to 1.2 V, depending on the layer, so only the mean of many is a prediction. A state's shares are as our DFT code divides it among the atoms, and another division would give other shares.", "caution": "Some of these results are doubtful; see the notes after them.", "zero_of_the_shifts": "The blank only adds HfO₂ to HfO₂, which should shift nothing, yet its vacuum step lies 0.26 ± 0.05 V from that of the stack with no layer, for an unknown cause. So the zero of these shifts is unsure by about that much, and those from the blank were mostly more negative than the measured ones.", "threshold_shift_of_all_cells_V": {"mean": -0.519, "standard_error": 0.081, "cells": 128, "mean_from_the_stack_with_no_layer": -0.254}, "r2SCAN": {"vacuum_step_hafnia_less_silica_eV": -1.982, "slab_gap_eV": 3.874, "highest_filled_state_shares": {"O": 0.94, "Si": 0.0, "Hf": 0.04, "P": 0.0, "Nd": 0.02}, "lowest_empty_state_shares": {"O": 0.41, "Si": 0.0, "Hf": 0.59, "P": 0.0, "Nd": 0.0}, "threshold_shift_V": 0.037, "largest_force_left_eV_per_angstrom": 1.112, "dopants": {"Nd": {"effective_coordination_number": 4.92, "oxygen_bond_angstrom": 2.398, "share_of_its_oxygens_on_Si": 0.27, "share_of_its_oxygens_on_Hf": 0.59}, "P": {"effective_coordination_number": 3.97, "oxygen_bond_angstrom": 1.533, "share_of_its_oxygens_on_Si": 0.31, "share_of_its_oxygens_on_Hf": 0.5}}, "Si_O_Si_bridges": 43, "oxygens_on_one_Si": 11, "O_O_bonds": 0}, "structure_from_the_learned_potentials": {"cell_angstrom": [10.5, 10.5, 30.0], "elements": "O O O O O Si Si O Si Si Si Si O O O O O O Si O O O Si O Si Si O Si Si O O O O O O Si O O O O Si O O O O Si Si Si O O O Si Si Si O O O O O O O Si O O O Si O O Si Si O O Hf Hf O Hf Hf O Hf O O O O O Hf O O O O Hf O O Hf Hf Hf Hf Hf O Hf O O Hf Hf O O O O O O O O Hf O O Hf O Hf O O O O O Hf O O Hf O O O O O Hf O O O O Hf O Hf O O O Hf O P O O O O O Nd O Nd O O O O Nd Nd O P O P O O O P O", "tags": "111000101010110100111100010011000101110011101011010100111101110001110000212121122211121111122121111122212111222222222221211111122122211121121222111111111111111111111111", "positions_angstrom": [[7.49, 0.25, 10.222], [1.395, 7.763, 9.905], [10.296, 8.123, 12.681], [3.056, 2.138, 5.321], [9.836, 2.84, 7.614], [6.588, 8.017, 8.571], [0.208, 6.568, 12.65], [6.633, 6.939, 7.367], [2.842, 8.255, 9.372], [5.746, 5.693, 6.879], [7.021, 10.346, 11.764], [9.728, 3.36, 6.06], [9.636, 9.298, 10.28], [9.405, 9.776, 21.238], [7.892, 8.933, 8.416], [8.822, 1.758, 16.611], [4.562, 0.267, 6.489], [6.863, 2.815, 7.554], [5.16, 7.786, 11.148], [0.707, 10.39, 11.945], [8.326, 3.434, 13.12], [6.252, 7.336, 10.008], [1.737, 2.535, 6.155], [1.404, 1.349, 7.231], [3.181, 6.99, 6.734], [0.999, 6.17, 9.98], [0.522, 5.616, 8.563], [4.098, 9.515, 7.355], [9.876, 9.44, 11.879], [8.842, 7.078, 15.956], [2.936, 9.624, 8.507], [5.341, 8.984, 8.244], [10.031, 4.957, 6.185], [9.994, 2.128, 11.756], [1.696, 6.51, 6.333], [0.816, 1.358, 11.251], [3.814, 8.541, 10.639], [6.478, 7.582, 15.031], [3.284, 7.019, 8.369], [5.412, 4.876, 8.24], [9.377, 5.695, 15.325], [0.732, 1.475, 9.664], [4.469, 6.342, 11.618], [1.871, 3.975, 6.924], [6.149, 1.013, 12.474], [6.883, 3.196, 5.959], [3.013, 5.643, 11.943], [2.318, 2.956, 13.151], [3.531, 8.483, 6.232], [2.191, 1.984, 11.831], [0.426, 2.668, 5.199], [7.366, 7.52, 16.405], [5.512, 3.273, 8.354], [0.095, 1.511, 8.187], [10.368, 6.011, 11.145], [3.092, 2.131, 14.297], [2.306, 5.349, 10.507], [1.846, 6.406, 12.83], [6.562, 4.777, 5.83], [8.462, 9.995, 12.492], [0.79, 3.509, 13.478], [8.635, 10.054, 9.254], [9.449, 0.382, 8.089], [4.343, 6.039, 6.154], [8.344, 2.953, 5.352], [9.782, 2.797, 13.217], [5.663, 3.035, 9.966], [4.452, 7.953, 13.717], [0.892, 5.282, 7.025], [4.426, 1.811, 6.112], [4.299, 2.592, 7.535], [5.72, 2.302, 5.264], [7.472, 1.869, 24.371], [0.533, 5.328, 20.336], [2.219, 0.726, 24.79], [0.455, 8.695, 20.562], [3.972, 1.876, 24.37], [6.649, 6.609, 17.499], [1.581, 10.39, 17.308], [2.216, 5.979, 24.798], [0.469, 3.129, 22.792], [9.219, 8.419, 24.74], [5.224, 9.146, 17.31], [5.063, 1.672, 20.056], [3.838, 3.365, 20.62], [5.724, 0.726, 24.794], [7.422, 9.022, 19.6], [8.366, 4.52, 15.724], [0.333, 5.456, 16.023], [5.707, 5.673, 19.045], [5.68, 4.274, 21.118], [0.467, 5.655, 22.983], [3.967, 7.129, 24.368], [3.456, 0.392, 19.865], [9.22, 9.787, 23.261], [7.312, 3.161, 16.721], [7.69, 7.533, 20.802], [5.582, 7.008, 20.722], [7.556, 3.713, 20.538], [1.869, 7.109, 20.546], [9.217, 5.977, 24.801], [0.468, 1.872, 24.371], [5.721, 9.79, 23.265], [10.336, 10.265, 16.081], [5.719, 5.982, 24.797], [9.682, 7.086, 20.675], [2.369, 5.253, 17.294], [2.29, 4.572, 21.179], [7.472, 0.404, 22.973], [5.719, 3.168, 24.745], [9.22, 3.164, 24.753], [2.218, 9.793, 23.262], [2.216, 8.42, 24.734], [0.468, 8.381, 22.781], [7.47, 7.126, 24.37], [0.468, 0.408, 22.975], [9.219, 4.536, 23.278], [7.479, 3.127, 22.792], [5.715, 8.422, 24.74], [5.056, 9.734, 20.691], [3.97, 8.381, 22.782], [5.977, 0.148, 15.432], [3.561, 7.944, 17.092], [7.582, 9.138, 16.729], [3.004, 9.161, 18.752], [6.691, 0.342, 19.819], [4.1, 6.912, 18.739], [7.474, 8.376, 22.784], [3.968, 5.654, 22.985], [2.949, 1.204, 18.027], [3.973, 0.407, 22.978], [5.719, 4.542, 23.275], [2.221, 3.167, 24.745], [2.303, 9.625, 21.167], [8.041, 1.75, 20.244], [6.58, 0.687, 17.804], [0.467, 7.128, 24.367], [4.276, 4.169, 18.85], [3.743, 7.939, 20.511], [9.218, 0.721, 24.791], [6.984, 3.774, 18.549], [7.471, 5.653, 22.984], [2.216, 4.54, 23.274], [3.971, 3.129, 22.788], [10.079, 1.26, 15.895], [0.512, 3.597, 19.396], [5.54, 3.088, 16.035], [1.526, 7.556, 16.876], [5.598, 5.577, 13.815], [2.462, 1.852, 20.72], [0.077, 1.798, 20.533], [0.887, 1.843, 16.505], [3.367, 3.19, 16.745], [6.019, 9.003, 11.892], [3.312, 4.204, 12.676], [0.254, 6.135, 18.449], [7.564, 5.727, 19.943], [6.195, 3.419, 12.146], [4.21, 10.344, 13.992], [4.303, 6.581, 15.759], [6.317, 10.05, 16.78], [0.564, 10.151, 19.052], [1.123, 6.092, 17.208], [9.339, 4.322, 21.212], [9.881, 1.608, 14.389], [9.773, 5.85, 13.755], [5.181, 6.838, 14.505], [2.926, 9.625, 15.943]]}, "structure_after_r2SCAN": {"cell_angstrom": [10.5, 10.5, 30.0], "elements": "O O O O O Si Si O Si Si Si Si O O O O O O Si O O O Si O Si Si O Si Si O O O O O O Si O O O O Si O O O O Si Si Si O O O Si Si Si O O O O O O O Si O O O Si O O Si Si O O Hf Hf O Hf Hf O Hf O O O O O Hf O O O O Hf O O Hf Hf Hf Hf Hf O Hf O O Hf Hf O O O O O O O O Hf O O Hf O Hf O O O O O Hf O O Hf O O O O O Hf O O O O Hf O Hf O O O Hf O P O O O O O Nd O Nd O O O O Nd Nd O P O P O O O P O", "tags": "111000101010110100111100010011000101110011101011010100111101110001110000212121122211121111122121111122212111222222222221211111122122211121121222111111111111111111111111", "positions_angstrom": [[7.664, 0.462, 10.131], [1.434, 7.748, 9.915], [10.348, 8.168, 12.657], [3.056, 2.138, 5.321], [9.836, 2.84, 7.614], [6.588, 8.017, 8.571], [0.344, 6.638, 12.562], [6.633, 6.939, 7.367], [2.881, 8.255, 9.393], [5.746, 5.693, 6.879], [7.11, 10.574, 11.623], [9.728, 3.36, 6.06], [9.636, 9.243, 10.243], [10.189, 9.898, 20.852], [7.892, 8.933, 8.416], [9.45, 1.752, 16.511], [4.562, 0.267, 6.489], [6.863, 2.815, 7.554], [5.218, 7.852, 11.253], [0.69, 10.442, 11.866], [8.537, 3.291, 13.404], [6.34, 7.452, 10.091], [1.737, 2.535, 6.155], [1.404, 1.349, 7.231], [3.181, 6.99, 6.734], [1.036, 6.158, 9.956], [0.522, 5.616, 8.563], [4.098, 9.515, 7.355], [9.889, 9.461, 11.828], [9.51, 7.1, 15.929], [2.936, 9.624, 8.507], [5.341, 8.984, 8.244], [10.031, 4.957, 6.185], [10.14, 2.297, 11.712], [1.696, 6.51, 6.333], [0.886, 1.407, 11.209], [3.81, 8.513, 10.692], [7.295, 7.362, 14.581], [3.284, 7.019, 8.369], [5.412, 4.876, 8.24], [9.921, 5.681, 15.27], [0.773, 1.501, 9.633], [4.499, 6.289, 11.437], [1.871, 3.975, 6.924], [6.386, 1.293, 12.422], [6.883, 3.196, 5.959], [3.092, 5.617, 11.809], [2.525, 2.942, 13.077], [3.531, 8.483, 6.232], [2.304, 1.954, 11.782], [0.426, 2.668, 5.199], [7.983, 7.537, 16.075], [5.512, 3.273, 8.354], [0.095, 1.511, 8.187], [10.398, 6.041, 11.111], [3.466, 2.127, 14.12], [2.287, 5.244, 10.448], [1.983, 6.492, 12.687], [6.562, 4.777, 5.83], [8.465, 10.03, 12.407], [1.025, 3.453, 13.539], [8.67, 10.046, 9.221], [9.449, 0.382, 8.089], [4.343, 6.039, 6.154], [8.344, 2.953, 5.352], [10.02, 2.741, 13.269], [5.712, 3.021, 9.941], [5.404, 7.836, 13.084], [0.892, 5.282, 7.025], [4.426, 1.811, 6.112], [4.299, 2.592, 7.535], [5.72, 2.302, 5.264], [8.223, 1.939, 23.975], [1.276, 5.361, 19.975], [2.97, 0.795, 24.395], [1.188, 8.754, 20.186], [4.722, 1.946, 23.975], [7.143, 6.697, 17.13], [2.265, 10.344, 16.941], [2.967, 6.049, 24.403], [1.219, 3.199, 22.396], [9.97, 8.489, 24.344], [5.795, 9.163, 16.977], [5.73, 1.687, 19.646], [4.549, 3.362, 20.248], [6.474, 0.795, 24.398], [8.14, 9.093, 19.243], [8.949, 4.537, 15.772], [0.971, 5.458, 15.749], [6.359, 5.675, 18.697], [6.405, 4.316, 20.713], [1.217, 5.724, 22.588], [4.717, 7.199, 23.972], [4.1, 0.414, 19.424], [9.97, 9.857, 22.866], [7.815, 3.058, 16.401], [8.391, 7.555, 20.397], [6.307, 7.038, 20.367], [8.284, 3.76, 20.135], [2.59, 7.156, 20.234], [9.967, 6.047, 24.405], [1.219, 1.942, 23.976], [6.471, 9.86, 22.87], [10.888, 10.177, 15.97], [6.469, 6.051, 24.402], [10.384, 7.165, 20.309], [3.16, 5.54, 16.803], [3.035, 4.611, 20.804], [8.222, 0.474, 22.577], [6.469, 3.237, 24.35], [9.97, 3.234, 24.358], [2.969, 9.863, 22.866], [2.966, 8.49, 24.338], [1.219, 8.45, 22.386], [8.22, 7.196, 23.975], [1.219, 0.477, 22.58], [9.969, 4.606, 22.883], [8.229, 3.197, 22.396], [6.466, 8.491, 24.344], [5.723, 9.756, 20.196], [4.72, 8.451, 22.386], [6.459, 0.146, 15.026], [4.191, 7.869, 16.723], [8.105, 9.175, 16.252], [3.582, 9.149, 18.319], [7.375, 0.405, 19.372], [4.777, 6.948, 18.412], [8.224, 8.446, 22.388], [4.719, 5.723, 22.589], [3.653, 1.209, 17.581], [4.723, 0.477, 22.582], [6.47, 4.611, 22.88], [2.971, 3.236, 24.35], [3.047, 9.657, 20.786], [8.746, 1.794, 19.82], [7.16, 0.724, 17.352], [1.218, 7.198, 23.972], [4.876, 4.206, 18.482], [4.461, 7.974, 20.159], [9.968, 0.79, 24.396], [7.555, 3.756, 18.2], [8.222, 5.723, 22.589], [2.967, 4.61, 22.879], [4.721, 3.199, 22.393], [10.623, 1.164, 15.736], [1.273, 3.667, 18.992], [6.004, 3.117, 15.785], [2.094, 7.699, 16.45], [6.235, 5.432, 13.387], [3.151, 1.88, 20.323], [0.797, 1.835, 20.165], [1.484, 1.771, 16.179], [3.88, 3.253, 16.476], [5.872, 9.518, 11.568], [3.426, 4.233, 12.623], [1.046, 6.238, 18.13], [8.279, 5.76, 19.491], [6.538, 3.529, 11.99], [4.648, 10.561, 13.659], [4.987, 6.723, 15.214], [6.83, 10.064, 16.36], [1.346, 10.349, 18.779], [1.799, 6.222, 16.82], [10.07, 4.37, 20.814], [10.281, 1.385, 14.231], [10.023, 5.816, 13.672], [5.961, 6.746, 14.038], [3.59, 9.584, 15.535]]}, "notes_on_the_results": {"known_limit": "Where our DFT code holds a lanthanide's 4f shell in the core, it uses pslibrary's PAW files with an added f projector. That projector was set by agreement with VASP, so a repeat in VASP isn't wholly independent. "}, "run_times": ["melt and quench of 2 cells with the learned potential PET-MAD, 64 runs (168 atoms): 2,090 to 5,038 s each on 4 vCPUs (AMD EPYC, Intel Xeon).", "r²SCAN relaxation in our DFT code, 128 runs (168 atoms): 156 to 801 s each on 16 vCPUs (AMD EPYC, Intel Xeon).", "HSE06 single point in our DFT code, 4 runs (168 atoms): 459 to 855 s each on 16 vCPUs (AMD EPYC, Intel Xeon)."]}